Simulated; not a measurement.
{"formula": "C14H8Cl4N2OS", "space_group": "P-1", "property": "band gap", "method": {"name": "HSE06, without phonons or spin–orbit coupling, but for the values that name the coupling", "program": "dft", "known_error": ""}, "notes": ["Coordinates of k are in the reciprocal axes of the conventional cell."], "structure": {"cell": {"a": 6.906, "b": 10.769, "c": 10.792, "alpha": 99.6, "beta": 95.39, "gamma": 106.91}, "sites": [["C", "2i", 0.0081, 0.2537, 0.107], ["C", "2i", 0.0112, 0.0228, 0.3404], ["C", "2i", 0.0233, 0.3862, 0.151], ["C", "2i", 0.0321, 0.8665, 0.5988], ["C", "2i", 0.1202, 0.2363, 0.4828], ["C", "2i", 0.1465, 0.5737, 0.8807], ["C", "2i", 0.1715, 0.8369, 0.9615], ["C", "2i", 0.2082, 0.0134, 0.3644], ["C", "2i", 0.2169, 0.4821, 0.2278], ["C", "2i", 0.3176, 0.2285, 0.5021], ["C", "2i", 0.3275, 0.662, 0.9501], ["C", "2i", 0.3388, 0.7938, 0.9885], ["C", "2i", 0.3466, 0.6042, 0.4505], ["C", "2i", 0.3608, 0.1161, 0.4446], ["H", "2i", 0.0643, 0.4716, 0.3825], ["H", "2i", 0.0863, 0.3231, 0.5295], ["H", "2i", 0.1842, 0.8584, 0.6185], ["H", "2i", 0.1778, 0.9388, 0.9943], ["H", "2i", 0.4555, 0.6269, 0.9726], ["H", "2i", 0.4794, 0.8641, 0.0425], ["H", "2i", 0.4552, 0.3659, 0.6748], ["H", "2i", 0.5132, 0.1087, 0.4623], ["O", "2i", 0.3713, 0.5256, 0.1818], ["N", "2i", 0.202, 0.5142, 0.3546], ["N", "2i", 0.4752, 0.3327, 0.5839], ["S", "2i", 0.2913, 0.6238, 0.599], ["Cl", "2i", 0.1279, 0.4082, 0.8347], ["Cl", "2i", 0.1764, 0.0989, 0.7679], ["Cl", "2i", 0.2196, 0.2025, 0.1384], ["Cl", "2i", 0.2673, 0.8759, 0.2945]], "relaxed_in": "r²SCAN+rVV10", "starting_structure": "a measured one from the Crystallography Open Database"}, "values": {"band_gap_eV": 3.8, "gap_type": "indirect", "valence_top_at": "zone-boundary point k = (0.5, 0, −0.5)", "conduction_bottom_at": "zone-boundary point k = (0, 0, 0.5)", "least_direct_gap_eV": 3.85, "least_direct_gap_at": "zone-boundary point k = (0, 0, 0.5)", "band_gap_with_spin_orbit_eV": 3.8}, "ground_state": {"method": "r²SCAN+rVV10", "program": "dft", "energy_above_hull_meV_per_atom": 272, "band_gap_eV": 3.0, "magnetic_order": "none"}, "notes_on_the_results": {"notes": ["Spin–orbit coupling doesn't change the gap in r²SCAN on this structure, and so is taken not to change HSE06's.", "The remaining notes are on the crystal's structure and ground state.", "Its volume ends 5% smaller than in the measured structure from which it began. The calculation leaves out thermal and zero-point expansion."]}, "run_times": {"this_property": ["HSE06 single point with band energies (60 atoms, 12 k-points, bands at 6 k-points): 86 s on 32 vCPUs (Intel Xeon).", "r²SCAN single point, 2 runs (60 atoms): 16 s (18 k-points) and 49 s (60 k-points) on 16 vCPUs (Intel Xeon).", "r²SCAN single point with band energies, 2 runs (60 atoms, 18 k-points): 34 s (bands at 84 k-points) and 41 s (bands at 46 k-points) on 16 vCPUs (Intel Xeon).", "r²SCAN+SOC single point with band energies (60 atoms, 18 k-points, with a search for the band edges over many further k-points): 60 s on 16 vCPUs (Intel Xeon).", "Together these used 99 vCPU-minutes.", "Of these, the runs added for a study of the band edges with spin–orbit coupling (methods run: r²SCAN, r²SCAN+SOC) used 53 vCPU-minutes.", "A calculation may also rest on runs that weren't added for it."]}}